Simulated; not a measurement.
{"formula": "GaP", "space_group": "F-43m", "property": "thermal expansion", "method": {"name": "the quasi-harmonic approximation to first order (Grüneisen's relation), by finite displacements in r²SCAN", "program": "The DFT code for the forces and stresses, with our own scripts for the phonons and their sums", "known_error": "In our test of r²SCAN on 31 insulators without moments, mostly simple and all bonded in three dimensions, the mean coefficient near 300 K was typically 9% from the measured one, and nine in ten were within 20%."}, "notes": ["The phonons are frozen waves at 6 special wavevectors, in supercells of up to 12 atoms, with the crystal pulled and pushed by up to 0.8%.", "The modes and the stiffness are kept as at 0 K, so above 300 K a real crystal's coefficient usually rises further than these do.", "The full quasi-harmonic approximation, which lets the crystal soften as it swells, tends to overshoot in insulators. Here it takes each frequency as a straight line in the strain, which raised its value by 1 to 8% in our test on seven cubic crystals.", "In our test, a finer set of wavevectors typically moved the Grüneisen parameter of a group of modes by under 0.1, but by up to 0.4, and its mean frequency by up to 6%.", "Left out are defects, melting and other changes of phase, and any anharmonicity beyond the modes' shift with strain.", "A mean coefficient is over the directions, and at one temperature unless a range is named. The bulk moduli are Reuss's bound. Those at 0 and 300 K are the static lattice's at those temperatures' volumes, so they have only the softening that comes from swelling. The modes are grouped by frequency, and their Grüneisen parameters are weighted by heat capacity. Those, the thermal pressures and any compliances are at the volume of 0 K with zero-point motion, and the mean coefficient is the thermal pressure over three times the modulus there.", "The remaining notes are on the crystal's structure and ground state.", "The gap in r²SCAN is typically 20 to 30% too narrow, by our tests."], "structure": {"cell": {"a": 5.451}, "sites": [["Ga", "4a", 0, 0, 0], ["P", "4c", 0.25, 0.25, 0.25]], "relaxed_in": "r²SCAN", "starting_structure": "a measured one from the Crystallography Open Database"}, "values": {"mean_linear_expansion_at_300_K_1e-6_per_K": 5.2, "mean_linear_expansion_by_temperature_1e-6_per_K": {"100 K": 1.4, "200 K": 4.1, "300 K": 5.2, "400 K": 5.7, "500 K": 6.0, "700 K": 6.2, "1000 K": 6.3, "1300 K": 6.4}, "mean_linear_expansion_from_300_to_1000_K_1e-6_per_K": 6.1, "fully_quasi_harmonic_expansion_at_300_K_1e-6_per_K": 5.3, "mean_gruneisen_parameter_at_300_K": 0.76, "mean_frequency_by_third_of_the_modes_cm-1": {"lowest": 107, "middle": 273, "highest": 370}, "gruneisen_parameter_by_third_of_the_modes": {"lowest": 0.0, "middle": 1.1, "highest": 1.3}, "part_of_mean_expansion_by_third_of_the_modes_1e-6_per_K": {"lowest": 0.0, "middle": 2.6, "highest": 2.7}, "thermal_pressure_at_300_K_MPa_per_K": 1.4, "zero_point_swelling_percent_of_volume": 0.46, "volume_at_300_K_Å3_per_atom": 20.39, "density_at_300_K_g_per_cm3": 4.1, "static_bulk_modulus_GPa": 88, "bulk_modulus_at_0_K_GPa": 86, "bulk_modulus_at_300_K_GPa": 86, "heat_capacity_at_constant_pressure_at_300_K_J_per_K_mol_atoms": 21.8, "specific_heat_at_300_K_J_per_g_K": 0.433}, "measured": ["The measured bulk modulus is 87.5 GPa, by x-ray diffraction under pressure, on a single crystal (Lavina et al., arXiv:1709.06667, 2017).", "The measured heat capacity is 22.1 J/(K·mol of atoms), at 300 K (quoted by Nath et al., arXiv:1603.06924, 2016).", "The measured linear thermal expansion is 4.89 × 10⁻⁶/K, at 300 K (quoted by Adachi, Properties of Semiconductor Alloys, 2009).", "Measured: Grüneisen parameter 0.76 (high-temperature value, thermal expansion).", "Measured: bulk modulus 89.8 GPa (adiabatic, ultrasonic).", "Measured: bulk modulus 89.3 GPa.", "Measured: bulk modulus 87.4 GPa (zincblende, EXAFS).", "Measured: density 4.13 g/cm³ (zincblende, 300 K).", "Measured: density 4130 kg/m³ (cubic -43m).", "Measured: density 4.129 g/cm³ (300 K).", "Measured: heat capacity 44.2 J/(mol K) (300 K).", "Measured: heat capacity 44.1 J/(mol K), or 22.1 J/(K·mol of atoms) (zincblende, 298.15 K).", "Measured: heat capacity 44.11 J/(mol K) (298.15 K).", "Measured: linear thermal expansion coefficient 5.3 10⁻⁶/K (zincblende, 300 K).", "Measured: linear thermal expansion coefficient 4.7 10⁻⁶/K (sphalerite).", "Measured: volume 20.24 Å³/atom (diffraction)."], "ground_state": {"method": "r²SCAN", "program": "dft", "energy_above_hull_meV_per_atom": 0, "magnetic_order": "none"}, "notes_on_the_results": {"notes": ["The wavevectors were chosen by the learned potentials PET-OMAD and PET-MAD, which give 5.0 and 6.2 × 10⁻⁶/K for the mean coefficient, on structures that the potentials relaxed and DFT didn't. In our tests such a set typically missed a denser one's mean coefficient by 1%, and one time in ten by 4%.", "Modes with a negative Grüneisen parameter cancel 7% of what the rest adds to the mean coefficient.", "In DFT the crystal passes our test of stability at the wavevectors that give these numbers, near the volume that zero-point motion gives it. It is stable throughout the zone in the learned potentials PET-OMAD, PET-MAD and PET-OMat, on structures that the potentials relaxed and DFT didn't.", "A separate calculation of its harmonic spectrum, by frozen waves, found no imaginary mode at its own wavevectors."]}, "run_times": {"this_property": ["The learned potential PET-OMAD, relaxation, and quasi-harmonic phonons in supercells (2-atom unit cell): 24 s on 4 vCPUs (AMD EPYC).", "The learned potential PET-MAD, relaxation, and quasi-harmonic phonons in supercells (2-atom unit cell): 36 s on 4 vCPUs (AMD EPYC).", "The learned potential PET-OMat, relaxation, and quasi-harmonic phonons in supercells (2-atom unit cell): 27 s on 4 vCPUs (AMD EPYC).", "r²SCAN single point, 30 runs: from 1 s (2 atoms, 8×8×8 k-mesh) to 62 s (12 atoms, 108 k-points, 535 eV cutoff) on 4 vCPUs (Intel Xeon), summing to 14 min.", "r²SCAN single point, 14 runs (12 atoms): from 8 s (120 k-points) to 46 s (112 k-points) on 16 vCPUs (Intel Xeon), summing to 4.3 min.", "Together these used 2.2 vCPU-hours."]}}